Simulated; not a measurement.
{"formula": "Nb2VRh5", "space_group": "Pbam", "property": "magnetic ground state among collinear orders", "method": {"name": "r²SCAN", "program": "dft", "known_error": "On metals of V to Ni other than oxides and halides in our tests, it told rightly whether a magnet has a net moment or is an antiferromagnet in 82 of 96, made strong magnets' net moments 14% too large on average, and gave moments to 13 of 22 that have no magnetic order. Its competing phases and elements may have used any of our builds. Put on one zero, their energies agreed within 0.13 meV per atom in nine of ten, but about one magnetic run in fifty ended in another state."}, "notes": ["The moments are spins alone, and a site's is that within a sphere whose radius is about 0.4 of its atom's shortest bond.", "A label such as Rh3 counts that element's sites, in the structure's order.", "Plain r²SCAN's moments in the antiferromagnetic metals that we tested were about right where the measured ones are large, but 1 to 2 μB too high where those are about 2 μB or less. Plain r²SCAN also gives moments, small or large, to many metals that have no magnetic order."], "caution": "Some of these results are doubtful; see the notes after them.", "structure": {"cell": {"a": 5.487, "b": 10.951, "c": 3.895}, "sites": [["Nb", "4g", 0.2155, 0.3658, 0], ["V", "2b", 0, 0, 0.5], ["Rh", "2d", 0, 0.5, 0.5], ["Rh", "4g", 0.2242, 0.1168, 0], ["Rh", "4h", 0.0304, 0.7528, 0.5]], "relaxed_in": "r²SCAN", "starting_structure": "a calculated one from the Alexandria database"}, "values": {"magnetic_order": "antiferromagnetic", "kind_of_order_is_decided_in_this_method": true, "net_moment_μB_per_formula_unit": 0.0, "site_moments_μB": {"V": [1.39, -1.39], "Rh3": [0.09, -0.09, 0.0]}, "list_of_orders": [{"order": "the ground state's order (spins opposed in all of the V–V pairs at 3.91 Å, all at 5.48 Å and half at 6.11 Å)", "energy_meV_per_magnetic_atom": -18.0}, {"order": "spins opposed in all of the V–V pairs at 3.91 Å, none at 5.48 Å and none at 6.11 Å", "energy_meV_per_magnetic_atom": -14.0}, {"order": "spins opposed in all of the V–V pairs at 3.91 Å, none at 5.48 Å and half at 6.11 Å", "energy_meV_per_magnetic_atom": -12.9}, {"order": "spins opposed in all of the V–V pairs at 3.91 Å, none at 5.48 Å and all at 6.11 Å", "energy_meV_per_magnetic_atom": -12.6}, {"order": "parallel spins", "energy_meV_per_magnetic_atom": 0}]}, "ground_state": {"method": "r²SCAN", "program": "dft", "energy_above_hull_meV_per_atom": 11}, "notes_on_the_results": {"notes": ["By their coarse meshes of k-points, the list's energies can be several meV off.", "Spins are opposed in all of the V–V pairs at 3.90 Å and in all at 5.49 Å. The spins form (101) layers 1.6 Å apart, two up and two down.", "This is the lowest state found from nine collinear starts. The list's distances and energies, per V, are from rougher runs with fewer k-points, on the structure relaxed from parallel spins. With the two compared states relaxed and with the full k-points, this state lies 18.4 meV per V below parallel spins. The list leaves out further states, from −4.2 up."]}}